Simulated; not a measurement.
{"formula": "Re2O5(SO4)2", "space_group": "Pba2", "property": "band gap", "method": {"name": "HSE06, without phonons or spin–orbit coupling, but for the values that name the coupling", "program": "dft", "known_error": "In our tests on 25 oxides of early transition metals to which it gave 2 to 4 eV, HSE06 missed the measured gap, mostly an edge of absorption, by 0.4 eV on average, and was usually too wide."}, "notes": ["HSE06's band edges were sought on its k-mesh, at points where the ground state's bands lie at or near their edges, and where its own levels pointed to a narrower gap. So a place that symmetry doesn't fix is usually taken from those bands, and is only rough.", "The change that spin–orbit coupling makes to the gap is from HSE06 made self-consistent with it.", "Coordinates of k are in the reciprocal axes of the conventional cell."], "structure": {"cell": {"a": 8.336, "b": 9.63, "c": 5.871}, "sites": [["Re", "4c", 0.1794, 0.1073, 0], ["S", "4c", 0.1358, 0.8244, 0.3337], ["O", "2a", 0, 0, 0.9217], ["O", "4c", 0.0375, 0.1463, 0.3068], ["O", "4c", 0.1101, 0.258, 0.8959], ["O", "4c", 0.159, 0.6868, 0.1973], ["O", "4c", 0.1808, 0.8062, 0.5639], ["O", "4c", 0.1929, 0.5506, 0.7995], ["O", "4c", 0.2328, 0.9294, 0.2096]], "relaxed_in": "r²SCAN+rVV10", "starting_structure": "a measured one from the Crystallography Open Database"}, "values": {"band_gap_eV": 3.98, "gap_type": "indirect, but nearly direct", "valence_top_at": "Γ", "conduction_bottom_at": "near k = (0.33, 0, 0.5)", "least_direct_gap_eV": 3.99, "least_direct_gap_at": "near k = (0.33, 0, 0)", "band_gap_with_spin_orbit_eV": 3.82, "least_direct_gap_with_spin_orbit_eV": 3.84}, "ground_state": {"method": "r²SCAN+rVV10", "program": "dft", "energy_above_hull_meV_per_atom": 0, "band_gap_eV": 2.86, "band_gap_with_spin_orbit_eV": 2.71, "magnetic_order": "none"}, "run_times": {"this_property": ["HSE06 single point with band energies, 2 runs (34 atoms): 48 s (12 k-points, bands at 3 k-points) and 77 s (24 k-points, bands at 5 k-points) on 16 vCPUs (AMD EPYC).", "HSE06+SOC single point with band energies (34 atoms, 12 k-points, bands at 3 k-points): 3.2 min on 32 vCPUs (AMD EPYC).", "Together these used 2.3 vCPU-hours."]}}